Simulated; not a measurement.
{"step": "Rh(CH2CHCH2)3* → Rh(CH2CHCH2)2(CH2CHCH)* + H*", "covered_by": "CH2CHCH2*, 5 in the cell, or 3.2 a nm²", "face": "Rh(111)", "about": "Part of a network of reactions for the thermal atomic layer deposition of Rh on itself. The slab was cut from the crystal at rev-vdW-DF2's lattice (a = 3.811 Å), and is 6.6 Å thick, with its lowest 50% of atoms held. In rev-vdW-DF2's tests of this slab with Cl, CO and an adatom, a finer k-mesh than the energies' moved an energy of adsorption by up to 0.01 eV (0.6%), a wider cell (where the site was the same) by 0.04 eV (2.1%), and more held layers by 0.06 eV (3.0%), where the percentages are of those energies' mean size. The clean slab has no moment in rev-vdW-DF2, but r²SCAN+rVV10 has a magnetic state that is 3 meV an atom lower, which isn't used.", "method": "Plane-wave PAW DFT in our DFT code. rev-vdW-DF2 made the structures and vibrations, from starts that learned potentials proposed, and r²SCAN+rVV10, optB88-vdW and RPBE are single points on those structures. optB88-vdW is close kin to rev-vdW-DF2, so their agreement shows little. RPBE has no dispersion, so it binds large fragments too weakly, to the slab and to each other. A star marks what is adsorbed. Energies are electronic, with no zero-point energy unless they say so. PET-MAD ran with D3 dispersion. The slab is Rh100, with its lowest 50 atoms held, in a cell of 1.57 nm² by 27.5 Å, with a dipole correction. Its k-mesh is 2×2 shifted for structures and 3×3 for energies, which are extrapolated from a Gaussian smearing of 0.2 eV. Each energy had a search for lower electronic states. rev-vdW-DF2's also tested for a magnet, and the other methods have spin only where it found one. In a bond or a structure the slab's atoms are marked (s) and the layer's (l), and z is from the slab's highest atom under the layer alone. Atoms count as bonded within 1.22 times the sum of their covalent radii plus 0.1 Å, and hollows of different stacking aren't told apart. Wavenumbers are with the slab held still, so by the reduced mass the stretch of a bond to one of its atoms is too low, by up to about half where that atom is much the lighter. The layer is held still too, so the stretch of a heavy atom's bond to one of its light atoms can be several times too low. The layer's copies are spectators, and whatever the equation names is added to them. Every structure has that same count, which stay whole on the slab but are arranged anew, and its energy is taken against the layer alone, as its own search arranged it, which needn't be the lowest way. What is added can squeeze the spectators into the rest of a small cell, which can cost more than on a wide face at this coverage. Only a metal atom that is added, bare or in a complex, may bond to spectators, and not if one of its ligands is their like. Any other bond to one counts as another species, and so as another step. Whether such a layer would form, or last at a process's temperature, isn't tested here. Each reactant and product is at its lowest found, in a cell of its own with the whole layer. But Rh(CH2CHCH2)3* was sought by landing the free molecule, so a lower form may lie behind a barrier. A path may pass through such a form, and the values still count from the given one.", "the_layer_alone_in_rev-vdW-DF2": {"copies_by_their_bonds": {"C to 1 Rh (×3)": 5}}, "search": "The learned potential PET-MAD began 18 scans and 40 guesses with the bonds half made, tried tops in 64 further arrangements of the spectators, and refined the lowest. A further search put DFT's top on the clean face among the spectators. DFT tried only the lowest few paths, and a lower one may exist. Moves between sites, of the spectators too, are taken to be faster than the step.", "known_errors": ["Against 15 barriers of small molecules on Ru, Rh, Ir and NiAl, derived from measurements (three are those of functionals that match molecular beams, one of them RPBE), the mean absolute error was 0.41 eV (46% of the mean size) in rev-vdW-DF2, 0.50 (55%) in r²SCAN+rVV10, 0.35 (39%) in optB88-vdW and 0.16 (18%) in RPBE. On average rev-vdW-DF2 put the 7 from the gas 0.56 eV (77%) too low, the 5 splittings on the surface 0.29 eV (31%) too low and the 3 recombinations 0.28 eV (22%) too high. In rev-vdW-DF2, 29 differences between them of over 0.2 eV (0.87 on average) were 58% off, and 86% had the right sign. So rev-vdW-DF2 missed our pass mark (0.2 eV and 25%, with differences under 50% off and 85% right in sign). RPBE met it. Trends between faces are barely tested. No measured case had a halogen, a precursor or a large ligand, or was on Mo or a silicide.", "In all 26 whole reactions that were checked against tabulated enthalpies (of metal halides, carbonyls and RuO₄), all four methods put the way from the gaseous precursor to the film too far uphill, by a mean 1.6 to 1.9 eV a molecule (47% to 57% of the mean size). Their spread doesn't show this error, and how it's shared among the steps is unknown.", "That check is of clean faces. Among spectators only two values were checked, water's binding among O on Ru and CO's barrier to burning among O on Rh (with 0.44 of a layer, against the measured 0.5), and the mean absolute error was 0.18 eV (20% of the mean size) in rev-vdW-DF2, 0.33 (37%) in r²SCAN+rVV10, 0.18 (21%) in optB88-vdW and 0.27 (30%) in RPBE. These are too few for a pass.", "A lower arrangement may exist. A fragment that is no step's reactant has seldom had such a start.", "Of 161 random states and tops on covered faces, a search twice as long from another seed found one lower by over 0.1 eV for 29 (18%), by 1.12 eV at most, and only a higher one for 25. It found one for 1 of the 2 that had none.", "In 14 random cases with no spin in the narrower cells, VASP's r²SCAN+rVV10 gave the saddles' heights over their two ends within 0.008 eV of this program's on average (1.0% of their mean size), and 0.04 eV at worst."], "outcome": "The top is a saddle that was converged on DFT's forces, with a negative curvature along its mode. DFT relaxations from its two sides gave the structures before and after it. Those could stop at 0.05 eV/Å, so either may be a shelf and no true minimum.", "top_above_the_reactants_eV": {"covered": {"rev-vdW-DF2": 0.95, "r²SCAN+rVV10": 0.68, "optB88-vdW": 1.16, "RPBE": 2.97, "range": "2.29 eV, 159% of their mean size (0.48 eV without RPBE)"}, "clean": {"rev-vdW-DF2": 0.2, "r²SCAN+rVV10": 0.2, "optB88-vdW": 0.23, "RPBE": 0.22}}, "top_above_the_free_molecule_eV": {"covered": {"rev-vdW-DF2": 0.51, "r²SCAN+rVV10": 0.16, "optB88-vdW": 0.55, "RPBE": 3.21, "range": "3.05 eV, 275% of their mean size (0.39 eV without RPBE)", "signs": "agree"}, "clean": {"rev-vdW-DF2": -2.67, "r²SCAN+rVV10": -3.19, "optB88-vdW": -2.61, "RPBE": 0.0}}, "rise_of_the_top_from_the_clean_face_eV": {"rev-vdW-DF2": 3.17, "r²SCAN+rVV10": 3.35, "optB88-vdW": 3.16, "RPBE": 3.22, "range": "0.19 eV, 6% of their mean size (0.19 eV without RPBE)", "signs": "agree"}, "rates": {"about": "By transition-state theory, at kT/h over the highest in free energy of the top and the two sides, with no tunnelling, diffusion or count of equivalent paths. Where two fragments meet, a constant is per site, and is to be multiplied by both coverages. The adsorbate's atoms vibrate harmonically on a rigid slab, with imaginary modes and those under 50 cm⁻¹ raised to that, which understates the entropy of what is loosely bound. They leave out the layer's own vibrations and the entropy of its arrangements. The products apart have no energy here, so no rise to them is counted.", "°C": [200, 300, 400], "forward": {"rev-vdW-DF2_zero_point_change_to_the_top_eV": -0.23, "rev-vdW-DF2_prefactor_over_the_top_at_300_°C_per_s": "2.1e+12", "log10_rate_constant_per_s": {"rev-vdW-DF2": [4.6, 6.0, 7.1], "r²SCAN+rVV10": [7.5, 8.4, 9.1], "optB88-vdW": [2.4, 4.2, 5.4], "RPBE": [-16.9, -11.7, -8.1], "range": [24.4, 20.1, 17.2], "range_without_RPBE": [5.1, 4.2, 3.7]}}, "from_the_gas": {"about": "Of an ideal gas that is trapped at every collision, and then either leaves or takes this step, on 15 sites a nm². It assumes a free way to where the path begins, which may be a ready hole in the layer, so the real chance may be orders of magnitude lower.", "collisions_per_site_and_s_at_10_Pa": [5400.0, 4900.0, 4500.0], "log10_chance_per_collision_if_the_way_in_is_free": {"rev-vdW-DF2": [-8.7, -7.9, -7.3], "r²SCAN+rVV10": [-5.0, -4.8, -4.7], "optB88-vdW": [-9.1, -8.3, -7.6], "RPBE": [-37.6, -31.7, -27.6], "range": [32.6, 26.9, 22.9], "range_without_RPBE": [4.1, 3.5, 2.9]}}}, "in_rev-vdW-DF2": {"apart": {"Rh(CH2CHCH2)3*": "it lies clear of the slab"}, "along_the_path": {"before": {"eV_against_the_top_on_the_structures_mesh": -0.77, "parting_C2–H3_Å": 1.1, "bonded": "C to 1 Rh (×2)"}, "top": {"eV_against_the_top_on_the_structures_mesh": 0.0, "parting_C2–H3_Å": 1.67, "bonded": "C to 1 Rh (×3); H to 1 Rh"}, "after": {"eV_against_the_top_on_the_structures_mesh": -0.43, "parting_C2–H3_Å": 2.69, "bonded": "C to 1 Rh (×3); H to 3 Rh"}}, "at_the_top": {"bonds_to_the_slab_Å": {"C2–Rh(s)": [2.17], "H3–Rh(s)": [1.66], "C5–Rh(s)": [2.2], "C7–Rh(s)": [2.17]}, "own_bonds_Å": {"Rh1–C2": 2.15, "Rh1–C5": 2.38, "C2–C5": 1.46, "C5–C7": 1.44, "Rh1–C10": 2.14, "Rh1–C13": 2.14, "C10–C13": 1.43, "Rh1–C15": 2.24, "C13–C15": 1.41, "Rh1–C18": 2.17, "Rh1–C21": 2.15, "C18–C21": 1.43, "Rh1–C23": 2.29, "C21–C23": 1.4}, "bader_charge_e": -0.12, "bader_charges_e": {"Rh1": 0.52, "C2": -0.24, "C5": -0.11, "C7": -0.16, "C10": -0.09, "C13": -0.06, "C15": -0.1, "C18": -0.14, "C21": -0.05, "C23": -0.12}, "work_function_eV": {"the_layer_alone": 4.11, "with_it": 3.85}, "wavenumbers_cm-1": "973i 38 47 58 85 95 105 120 145 164 177 216 275 283 293 320 351 378 385 396 406 418 454 520 542 545 720 727 739 742 764 819 844 854 887 890 891 898 907 934 943 952 960 983 994 1001 1137 1154 1175 1177 1214 1218 1324 1370 1381 1398 1435 1454 1484 1488 1633 2955 2976 3002 3011 3034 3037 3049 3049 3070 3092 3094 3102 3120 3124", "to_the_nearest_spectators_Å": ["H4–H(l) 1.84", "H19–H(l) 1.98", "H8–H(l) 2.00"], "structure_Å": "Rh1 0.00 0.00 3.82; C2 1.16 0.04 2.01; H3 0.13 -0.98 1.17; H4 2.22 -0.05 2.23; C5 0.65 1.40 2.01; H6 1.32 2.22 2.33; C7 -0.76 1.70 2.03; H8 -1.51 0.90 2.08; H9 -1.09 2.68 2.42; C10 1.51 -0.93 5.01; H11 2.17 -1.67 4.55; H12 1.03 -1.27 5.94; C13 1.82 0.46 4.85; H14 2.64 0.78 4.21; C15 0.89 1.40 5.34; H16 0.32 1.19 6.24; H17 0.99 2.45 5.08; C18 -1.43 -1.52 3.22; H19 -1.02 -2.50 2.94; H20 -2.12 -1.11 2.47; C21 -1.59 -1.22 4.60; H22 -1.26 -1.93 5.36; C23 -1.98 0.08 4.97; H24 -2.60 0.69 4.31; H25 -1.99 0.37 6.02; Rh(s) 1.23 -0.70 -0.04; Rh(s) -0.11 1.66 -0.04; H(l) 3.85 -0.87 2.38; H(l) -0.82 -4.41 2.47; H(l) -3.49 1.10 1.98"}}, "notes": ["Rh(CH2CHCH2)3* is bound differently on the clean face (Rh to 3 Rh; C to 1 Rh (×3); C to 2 Rh; H to 1 Rh), so the two faces' values are of unlike states.", "The two faces' tops are bound in unlike ways, so their difference includes a change of path.", "In RPBE the reactant lies above the free molecule at this structure, so barriers and rates from that state mean little there."], "doubts": ["Some of these results are doubtful; see the notes after them."], "notes_on_the_results": {"doubts": ["On PET-MAD 8 of 64 starts of Rh(CH2CHCH2)3* on the clean face broke up, so it may split as it lands. Its state is only the lowest that stayed whole."]}, "run_times": ["a search for a fragment's layers with the learned potential PET-MAD (196 atoms): 5,579 s on 16 vCPUs (Intel Xeon).", "anneals by molecular dynamics, and relaxations with a learned potential, and not DFT (140 atoms): 64 s on one shared H100.", "relaxations with a learned potential, and not DFT (140 atoms): 1 s on one shared H100.", "rev-vdW-DF2 relaxation of a slab in our DFT code, 4 runs (140 atoms): 199 to 664 s each on 16 vCPUs (AMD EPYC, Intel Xeon).", "rev-vdW-DF2 single point on a slab in our DFT code, with a search for lower electronic states, 4 runs (140 to 165 atoms): 89 to 4,077 s each on 16 vCPUs (Intel Xeon).", "a search for a fragment's poses with the learned potential PET-MAD (125 atoms): 641 s on 16 vCPUs (AMD EPYC).", "a search for a step's saddles with the learned potential PET-MAD, 3 runs (125 to 165 atoms): 518 to 3,139 s each on 16 vCPUs (AMD EPYC, Intel Xeon).", "a search for a fragment's poses among spectators with the learned potential PET-MAD (165 atoms): 1,133 s on 16 vCPUs (Intel Xeon).", "rev-vdW-DF2 search for a saddle and its ends in our DFT code, with the learned potential PET-MAD choosing the steps, 3 runs (165 atoms): 2,196 to 3,766 s each on 16 vCPUs (Intel Xeon).", "r²SCAN+rVV10 single point on a slab in our DFT code, with a search for lower electronic states, 2 runs (140 to 165 atoms): 431 to 1,050 s each on 16 vCPUs (AMD EPYC, Intel Xeon).", "optB88-vdW single point on a slab in our DFT code, with a search for lower electronic states, 2 runs (140 to 165 atoms): 168 to 287 s each on 16 vCPUs (Intel Xeon).", "RPBE single point on a slab in our DFT code, with a search for lower electronic states, 2 runs (140 to 165 atoms): 124 to 131 s each on 16 vCPUs (AMD EPYC).", "rev-vdW-DF2 force constants of an adsorbate by finite differences in our DFT code, 5 runs (165 atoms): 1,265 to 3,245 s each on 16 vCPUs (AMD EPYC, Intel Xeon)."]}